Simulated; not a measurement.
{"formula": "Rb3AcU2Te6", "space_group": "C2/m", "property": "band gap", "method": {"name": "HSE06, without phonons or spin–orbit coupling", "program": "dft", "known_error": "We have no test on such magnets, and in our tests on four magnetic dioxides of actinides HSE06 missed the measured gap by 0.3 eV on average."}, "notes": ["The least direct gap is taken within one spin.", "Spin–orbit coupling, which is left out, splits the 5f bands of uranium, and may change this gap markedly.", "HSE06 with spin–orbit coupling isn't set up here for magnets.", "Coordinates of k are in the reciprocal axes of the conventional cell.", "The remaining notes are on the crystal's structure and ground state.", "A partly filled 5f shell has several states in r²SCAN, and a calculation can end in one that is up to 0.1 eV per atom above the lowest, with another gap and another ranking of the magnetic orders.", "The ground state's moments on uranium are the spins alone, without the orbital moments that spin–orbit coupling brings. The real moments on uranium, and their order, may be quite different, or they may vanish.", "The ground state's two gaps alone don't show whether spin–orbit coupling has inverted the bands.", "r²SCAN+rVV10 can choose the wrong magnetic order, or give one to a crystal that really has none."], "caution": "The crystal's structure or ground state is in some doubt; see the notes after the results.", "structure": {"cell": {"a": 8.148, "b": 14.113, "c": 8.869, "beta": 107.86}, "sites": [["Rb", "2a", 0, 0, 0], ["Rb", "4g", 0, 0.3365, 0], ["Ac", "2d", 0, 0.5, 0.5], ["U", "4h", 0, 0.1671, 0.5], ["Te", "4i", 0.2255, 0, 0.7099], ["Te", "8j", 0.2428, 0.3278, 0.7111]], "relaxed_in": "r²SCAN+rVV10", "starting_structure": "a calculated one from the Alexandria database"}, "values": {"band_gap_eV": 0.98, "gap_type": "indirect", "valence_top_at": "Γ", "conduction_bottom_at": "zone-boundary point k = (0.5, 0.5, −0.5)", "least_direct_gap_eV": 1.32, "least_direct_gap_at": "zone-boundary point k = (0.5, 0.5, −0.5)", "band_gap_with_spin_orbit_eV": null}, "ground_state": {"method": "r²SCAN+rVV10", "program": "dft", "energy_above_hull_meV_per_atom": 4, "band_gap_eV": 0.45, "band_gap_with_spin_orbit_eV": 0.28, "magnetic_order": "ferromagnetic", "kind_of_order_is_decided_in_this_method": false}, "notes_on_the_results": {"notes": ["Both edges belong to the majority spin.", "The remaining notes are on the crystal's structure and ground state.", "The magnetic order is undecided, since the lowest states are too close to rank with confidence.", "The gap depends on the order: in r²SCAN+rVV10 and on the same k-points, another state, with opposed spins and no net moment, has a gap that is 0.09 eV wider.", "A run with spin–orbit coupling can settle in several states, so it was started both afresh and from the saved density of a run without the coupling. The start from the density gives the values with the coupling, since it ended 17 meV per uranium atom below the fresh start, which had a gap of 0.22 eV. These starts can't rule out a still lower state. Each run that read the density was on the DFT code, and its time includes a repeat of the run that saved it."]}, "run_times": {"this_property": ["HSE06 single point with band energies, 2 runs (12 atoms, 12 k-points, bands at 4 k-points, spin-polarised): 7.0 to 16 min each on 32 vCPUs (Intel Xeon).", "PBEsol+U single point, 2 runs (12 atoms, 6 k-points, spin-polarised): 22 to 66 s each on 4 vCPUs (Intel Xeon).", "PBEsol+U search for the lowest filling of the orbitals (12 atoms, 6 k-points, spin-polarised, light settings): 3.5 min on 4 vCPUs (Intel Xeon).", "Together these used 12 vCPU-hours."]}}